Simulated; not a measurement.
{"formula": "Sr2ZnSbP", "space_group": "P2_1/m", "property": "point defect", "of": {"defect": "interstitial H"}, "method": {"name": "HSE06 supercell at one k-point, with the atoms held where r²SCAN+rVV10 left them after a search in PBEsol, and corrected for its size", "program": "VASP 6.6.1, with our DFT code for the band gap and the permittivities, and pydefect 0.10.1 for the correction", "known_error": "Hydrogen's levels were 0.09 eV from measured ones on average in eight semiconductors."}, "notes": ["Charges from +1 to −1 were calculated, in a supercell of 50 atoms whose images lie 11.1 Å apart. There, at one mean-value k-point, away from Γ, VASP relaxed eleven defect structures with PBEsol, and then, with r²SCAN+rVV10, the best at each charge that the defect held. A relaxation stops, often at its first step in the second functional, once it is predicted to gain under 4 meV more in the first or 8 meV in the second, and that gain is counted. One that runs out of steps may have up to 50 meV left. The size correction (after Kumagai and Oba) uses a static permittivity of 12.8 to 18.1 by axis.", "Only its likeliest places were calculated, so a lower one may have been missed. Only the nearest neighbours are listed, so longer bonds may be left out.", "The remaining notes are on the crystal's structure and ground state.", "Without spin–orbit coupling, a narrow gap in r²SCAN+rVV10 of a compound of Sb, Te, Hg or Tl can be too wide as well as too narrow."], "values": {"host_band_gap_eV": 0.99, "stable_charges": [1, -1], "transition_levels": [{"charges": "+1/-1", "above_valence_band_eV": 0.29, "below_conduction_band_eV": 0.71}]}, "structure": {"cell": {"a": 7.528, "b": 4.423, "c": 9.309, "beta": 106.76}, "sites": [["Sr", "2e", 0.1894, 0.25, 0.3951], ["Sr", "2e", 0.2263, 0.25, 0.9698], ["Zn", "2e", 0.5143, 0.25, 0.7379], ["Sb", "2e", 0.6901, 0.25, 0.3018], ["P", "2e", 0.8259, 0.25, 0.8234]], "relaxed_in": "r²SCAN+rVV10", "starting_structure": "a calculated one from the Alexandria database"}, "ground_state": {"method": "r²SCAN+rVV10", "program": "our DFT code", "energy_above_hull_meV_per_atom": 9, "magnetic_order": "none"}, "notes_on_the_results": {"notes": ["VASP then ran HSE06 on two of the defect's structures and on the perfect cell, with the atoms held. Those are the states that were stable in r²SCAN or might become so, and the hybrid hasn't tested any other charge. The valence-band top is the perfect cell's highest level, moved by r²SCAN's step from its k-point to the true top, and the gap of 1.0 eV is HSE06's by our DFT code. These values leave out spin–orbit coupling, which narrows the ground state's gap by 0.03 eV.", "As the Fermi level rises through the gap, the defect's charge goes from +1 to −1. (+1/−1) lies 0.29 eV above the valence-band top and 0.71 eV below the conduction-band bottom. It takes more than one electron at once (negative U), and there the charge 0 lies 0.27 eV higher by a hydrogen-like estimate.", "Counting from the valence-band top, the study from r²SCAN+rVV10's energies, in the same gap, has (+1/−1) at 0.18 eV.", "At a charge of +1, it has 1 P at 1.45 Å. At a charge of −1, it has 1 Zn at 1.70 Å and 1 Sr at 2.39 Å."]}, "run_times": {"this_property": ["Our DFT code, r²SCAN single point, 2 runs (10 atoms): 16 s (36 k-points) and 20 s (140 k-points) on 4 vCPUs (AMD EPYC).", "Our DFT code, r²SCAN single point with band energies (10 atoms, 72 k-points, bands at 134 k-points): 14 s on 16 vCPUs (AMD EPYC).", "Our DFT code, r²SCAN single point with band energies, 2 runs (10 atoms, 72 k-points): 12 s (bands at 16 k-points) and 14 s (bands at 15 k-points) on 4 vCPUs (AMD EPYC).", "Our DFT code, HSE06 single point with band energies (10 atoms, 48 k-points, bands at 1 k-point): 1.7 min on 16 vCPUs (Intel Xeon).", "Our DFT code, r²SCAN single point with band energies (10 atoms, 72 k-points, bands at 4 k-points): 16 s on 4 vCPUs (Intel Xeon).", "Our DFT code, r²SCAN DFPT Γ-point phonons, permittivity and Born charges with their ground state (10 atoms, 72 k-points, 216-point k-mesh for the density and further k-points of its own for the field's response): 2.6 min on 16 vCPUs (Intel Xeon).", "pydefect, finite-size charge corrections, 13 runs: 1 to 2 s each on 4 vCPUs (AMD EPYC), summing to 20 s.", "Its runs, timed or not, include those on the perfect crystal, and the semilocal search for the defect's structures."]}}